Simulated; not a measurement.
{"material": "amorphous Ni₄₄Ta₃₁B₁₈P₇", "nominal_atomic_percent": {"B": 18.0, "Ni": 44.0, "P": 7.0, "Ta": 31.0}, "how_its_cells_were_made": "The learned potential PET-MAD-S 1.6 cooled 6 melts of about 100 atoms (starting temperature 4200 to 4500 K) at 110 to 120 K/ps, with its pressure corrected to DFT's, to 45% of their starting temperature, and then to 300 K in a few ps. VASP, in r²SCAN at one k-point, without spin, then relaxed each glass's atoms and volume at 0 K. So fast a quench leaves more disorder than a real glass has, and the composition may really crystallise or unmix.", "cell": "Number 2 of 6. One cell's values scatter about the glass's.", "atoms_in_the_cell": {"B": 18, "Ni": 44, "P": 7, "Ta": 31}, "structure": {"method": "A learned potential's quench, relaxed in r²SCAN by VASP.", "cubic_cell_side_angstrom": 10.678, "positions_angstrom": {"B": [[7.86, 5.87, 4.35], [0.59, 3.34, 5.73], [0.13, 9.96, 6.07], [8.81, 1.38, 2.31], [1.79, 7.47, 3.99], [3.33, 9.2, 2.36], [4.15, 3.18, 10.11], [9.17, 0.73, 0.7], [6.14, 6.33, 9.97], [6.69, 9.83, 0.62], [8.9, 6.2, 8.57], [2.74, 8.03, 5.4], [5.19, 1.81, 2.44], [6.16, 5.61, 6.76], [9.27, 9.05, 6.21], [3.35, 2.45, 1.93], [9.53, 5.97, 4.84], [6.26, 5.61, 5.07]], "Ni": [[5.81, 8.76, 7.39], [7.49, 4.92, 8.07], [5.12, 6.3, 8.22], [4.58, 7.94, 1.41], [4.37, 1.37, 0.49], [9.86, 0.13, 7.64], [7.14, 1.41, 3.32], [5.1, 1.97, 8.84], [3.45, 0.56, 2.62], [0.01, 7.73, 2.97], [1.63, 5.02, 8.74], [0.67, 1.25, 5.68], [8.08, 5.67, 10.43], [3.3, 8.07, 7.47], [6.24, 10.66, 9.47], [1.58, 1.33, 1.33], [9.83, 7.94, 8.12], [7.87, 4.49, 5.8], [0.66, 8.32, 10.14], [7.0, 9.38, 5.08], [5.37, 1.17, 4.8], [3.76, 7.81, 3.71], [2.71, 1.46, 9.45], [2.7, 3.52, 5.7], [2.84, 4.52, 2.32], [7.48, 7.51, 9.02], [7.06, 7.9, 0.88], [4.08, 10.27, 8.27], [4.88, 3.61, 1.31], [4.14, 2.93, 3.76], [7.94, 9.52, 7.57], [5.95, 4.22, 9.84], [0.44, 4.75, 1.96], [4.99, 7.09, 5.83], [4.22, 5.24, 4.47], [8.38, 1.33, 9.32], [2.99, 1.06, 4.82], [6.11, 5.77, 1.23], [2.22, 9.91, 6.17], [3.58, 3.82, 8.28], [9.49, 7.71, 0.85], [10.53, 0.97, 3.16], [1.26, 2.82, 7.63], [8.79, 7.91, 4.3]], "P": [[2.78, 7.78, 10.01], [10.53, 3.6, 9.19], [1.17, 7.07, 8.13], [7.06, 2.83, 8.46], [7.39, 2.37, 5.29], [7.33, 4.0, 0.98], [4.35, 5.96, 2.39]], "Ta": [[1.08, 5.34, 4.3], [4.55, 9.6, 5.47], [0.19, 1.17, 9.83], [2.02, 7.1, 1.73], [8.33, 9.73, 2.37], [5.58, 10.06, 2.61], [8.94, 0.35, 5.01], [1.57, 9.78, 3.83], [6.93, 1.5, 0.78], [5.18, 8.51, 9.79], [9.52, 3.43, 4.16], [7.84, 7.12, 6.46], [6.5, 0.74, 7.03], [3.34, 1.5, 7.07], [8.84, 5.84, 2.32], [8.69, 9.59, 10.0], [10.58, 5.88, 10.28], [2.91, 5.76, 6.68], [5.34, 3.58, 6.37], [0.18, 9.82, 1.35], [6.57, 4.03, 3.37], [0.39, 7.68, 5.72], [1.55, 2.66, 3.47], [1.38, 9.85, 8.36], [1.93, 3.54, 0.19], [9.31, 2.54, 7.08], [9.65, 3.05, 0.88], [10.26, 5.17, 6.98], [2.83, 10.0, 0.3], [3.8, 5.64, 10.42], [6.35, 7.32, 3.46]]}}, "density": {"method": "The volume that VASP's r²SCAN gave after the learned potential's quench.", "known_error": "Against 31 measured amorphous metals it was 3% high on average, and its root-mean-square error in a change was 9%.", "g_per_cm3": 11.7}, "resistivity": {"method": "Calculated by the Kubo–Greenwood formula, in r²SCAN without spin, by our plane-wave PAW DFT code, at 500 eV on a shifted 3×3×3 mesh. The formula's delta function is broadened to a half-width of 0.1 eV at 1/e of its height. The conductivity is averaged over the axes. The structure is VASP's relaxed one, with no thermal motion, so the temperature enters only by the Fermi function. Spin–orbit coupling, localisation beyond the cell, and a real sample's impurities, voids and surfaces are left out.", "known_error": "It narrowly missed our bar on 93 measured amorphous metals with under 40% of Mn, Fe and Co. It was about 10% low on average, and the root-mean-square error of the logarithm was 26% (32% among films), against 53% for one constant. By a split made afterwards, the 71 that are based on transition metals give 21% against 28%, with 83% of clearly different pairs in the right order, where our bar is 85%. All ten that measure over 300 µΩ cm came out at 0.4 to 0.7 of that. Only one of the 93 held nitrogen, and none was a boride or phosphide of an early transition metal.", "cautions": ["Some of these results are doubtful; see the notes after them."], "at_300_k_microohm_cm": 216.0, "at_other_broadenings_microohm_cm": {"0.05 eV": 211.0, "0.2 eV": 201.0, "0.4 eV": 190.0}, "notes_on_the_results": {"cautions": ["In this cell, the program found no broadening at which the conductivity is level at 300 K.", "The ten checked alloys that were calculated at over 200 µΩ cm came out at 0.5 to 1.4 of their measured values, and mostly too low."]}}, "density_of_states": {"method": "Our sums over the same levels, in r²SCAN without spin, by our plane-wave PAW DFT code, each broadened by exp(−x²/s²) with s = 0.15 eV, and counting both spins.", "known_error": "It wasn't checked against measurements. A measured Sommerfeld coefficient is larger than the bare one, by the electrons' coupling to vibrations and spins.", "at_the_fermi_level_per_ev_and_atom": 0.54}, "run_times": ["r²SCAN ground state and Kubo–Greenwood sums in our DFT code (100 atoms): 243 s on 16 vCPUs (AMD EPYC)."]}